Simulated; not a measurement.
{"series": "dissociative adsorption, as the reaction changes (crystal: Si₀.₅Ge₀.₅; face: (001)-2×1; cover of the other sites: none; strain: that of growth on Si; at the two atoms of one dimer (bare Si and bare Si))", "what_changes": "the reaction", "about": "These values are gathered from the members' own records, and the series may have further members that aren't given here. A pair of members is compared in the methods that have both. The methods disagree on it if two put it in opposite orders, each by more than any stated margin, and it's otherwise too close to tell if one is within that margin. Signs are counted likewise. A percentage is null where the mean size is within the margin. Agreement between methods doesn't show that they're right.", "quantities": [{"quantity": "the barrier from the lowest earlier minimum on the surface to the saddle, in eV", "methods_and_checks": ["Plane-wave PAW DFT on slabs in the DFT code, with no zero-point terms. A learned potential proposed the structures, r²SCAN+rVV10 converged them, and any other method is a single point on those. This sort of step missed our check against measurements. Against 3 measured activation energies of hydrides' and HCl's sticking on Si(001) and Ge(001), with zero-point terms added and the lowest of our mechanisms for each, r²SCAN+rVV10 was off by 0.33 eV on average (98% of their mean size), and too low in each. On the same structures the error was 0.26 eV (77%) in HSE06-D3(BJ), 0.21 eV (62%) in rev-vdW-DF2, 0.19 eV (57%) in RPBE. An apparent activation energy of sticking is only a rough measure of the saddle's energy from the gas. RPBE has no dispersion term, so can put a state that dispersion binds, as it does a large adsorbed molecule, far too high. The methods' agreement is therefore also counted without it."], "members": [{"member": "AsH₃(g) → AsH₂* + H*", "r²SCAN+rVV10": 0.74, "HSE06-D3(BJ)": 0.82, "rev-vdW-DF2": 0.73, "RPBE": 0.69}, {"member": "BH₃(g) → BH₂* + H*", "note": "Its own record lists a doubt. In its lowest product a fragment is also bonded to a further atom of the surface, and other members may have missed such a form.", "r²SCAN+rVV10": 0.09, "HSE06-D3(BJ)": 0.09, "rev-vdW-DF2": 0.09, "RPBE": 0.1}, {"member": "GeH₄(g) → GeH₃* + H*", "r²SCAN+rVV10": 0.53, "HSE06-D3(BJ)": 0.59, "rev-vdW-DF2": 0.56, "RPBE": 0.36}, {"member": "PH₃(g) → PH₂* + H*", "r²SCAN+rVV10": 0.88, "HSE06-D3(BJ)": 0.97, "rev-vdW-DF2": 0.87, "RPBE": 0.83}, {"member": "SiH₂Cl₂(g) → SiHCl₂* + H*", "note": "Its own record lists a doubt.", "r²SCAN+rVV10": 0.26, "HSE06-D3(BJ)": 0.29, "rev-vdW-DF2": 0.35, "RPBE": 0.24}, {"member": "SiH₃CH₃(g) → SiH₂CH₃* + H*", "r²SCAN+rVV10": 0.3, "HSE06-D3(BJ)": 0.34, "rev-vdW-DF2": 0.38, "RPBE": 0.38}, {"member": "SiH₄(g) → SiH₃* + H*", "r²SCAN+rVV10": 0.42, "HSE06-D3(BJ)": 0.5, "rev-vdW-DF2": 0.5, "RPBE": 0.27}, {"member": "Si₂H₆(g) → Si₂H₅* + H*", "r²SCAN+rVV10": 0.15, "HSE06-D3(BJ)": 0.19, "rev-vdW-DF2": 0.23, "RPBE": 0.29}], "agreement": {"margin": 0.03, "all methods but RPBE": {"on_each_member's_sign": {"agree": 8, "disagree": 0}, "on_each_pair's_order": {"agree": 27, "disagree": 0, "too_close_to_tell": 1}}, "all methods": {"on_each_member's_sign": {"agree": 8, "disagree": 0}, "on_each_pair's_order": {"agree": 22, "disagree": 2, "too_close_to_tell": 4}}, "HSE06-D3(BJ) against r²SCAN+rVV10": {"on_each_member's_sign": {"agree": 8, "disagree": 0}, "on_each_pair's_order": {"agree": 28, "disagree": 0}, "mean_difference": 0.0525, "mean_absolute_difference_as_percent_of_the_mean_size": 12.5, "mean_absolute_difference_in_changes_between_members_as_percent_of_their_mean_size": 10.8}, "rev-vdW-DF2 against r²SCAN+rVV10": {"on_each_member's_sign": {"agree": 8, "disagree": 0}, "on_each_pair's_order": {"agree": 27, "disagree": 0, "too_close_to_tell": 1}, "mean_difference": 0.0425, "mean_absolute_difference_as_percent_of_the_mean_size": 11.3, "mean_absolute_difference_in_changes_between_members_as_percent_of_their_mean_size": 15.3}, "RPBE against r²SCAN+rVV10": {"on_each_member's_sign": {"agree": 8, "disagree": 0}, "on_each_pair's_order": {"agree": 23, "disagree": 2, "too_close_to_tell": 3}, "mean_difference": -0.0263, "mean_absolute_difference_as_percent_of_the_mean_size": 19.9, "mean_absolute_difference_in_changes_between_members_as_percent_of_their_mean_size": 37.5}}}, {"quantity": "the largest rise on the whole way from the reactants to the products, any desorption included, in eV", "methods_and_checks": ["Plane-wave PAW DFT on slabs in the DFT code, with no zero-point terms. A learned potential proposed the structures, r²SCAN+rVV10 converged them, and any other method is a single point on those. This sort of step missed our check against measurements. Against 3 measured activation energies of hydrides' and HCl's sticking on Si(001) and Ge(001), with zero-point terms added and the lowest of our mechanisms for each, r²SCAN+rVV10 was off by 0.33 eV on average (98% of their mean size), and too low in each. On the same structures the error was 0.26 eV (77%) in HSE06-D3(BJ), 0.21 eV (62%) in rev-vdW-DF2, 0.19 eV (57%) in RPBE. An apparent activation energy of sticking is only a rough measure of the saddle's energy from the gas. RPBE has no dispersion term, so can put a state that dispersion binds, as it does a large adsorbed molecule, far too high. The methods' agreement is therefore also counted without it."], "members": [{"member": "AsH₃(g) → AsH₂* + H*", "r²SCAN+rVV10": 0.74, "HSE06-D3(BJ)": 0.82, "rev-vdW-DF2": 0.73, "RPBE": 0.69}, {"member": "BH₃(g) → BH₂* + H*", "note": "Its own record lists a doubt. In its lowest product a fragment is also bonded to a further atom of the surface, and other members may have missed such a form.", "r²SCAN+rVV10": 0.09, "HSE06-D3(BJ)": 0.09, "rev-vdW-DF2": 0.09, "RPBE": 0.1}, {"member": "GeH₄(g) → GeH₃* + H*", "r²SCAN+rVV10": 0.53, "HSE06-D3(BJ)": 0.59, "rev-vdW-DF2": 0.56, "RPBE": 0.46}, {"member": "PH₃(g) → PH₂* + H*", "r²SCAN+rVV10": 0.88, "HSE06-D3(BJ)": 0.97, "rev-vdW-DF2": 0.87, "RPBE": 0.83}, {"member": "SiH₂Cl₂(g) → SiHCl₂* + H*", "note": "Its own record lists a doubt.", "r²SCAN+rVV10": 0.26, "HSE06-D3(BJ)": 0.29, "rev-vdW-DF2": 0.35, "RPBE": 0.45}, {"member": "SiH₃CH₃(g) → SiH₂CH₃* + H*", "r²SCAN+rVV10": 0.3, "HSE06-D3(BJ)": 0.34, "rev-vdW-DF2": 0.38, "RPBE": 0.42}, {"member": "SiH₄(g) → SiH₃* + H*", "r²SCAN+rVV10": 0.42, "HSE06-D3(BJ)": 0.5, "rev-vdW-DF2": 0.5, "RPBE": 0.42}, {"member": "Si₂H₆(g) → Si₂H₅* + H*", "r²SCAN+rVV10": 0.15, "HSE06-D3(BJ)": 0.19, "rev-vdW-DF2": 0.23, "RPBE": 0.39}], "agreement": {"margin": 0.03, "all methods but RPBE": {"on_each_member's_sign": {"agree": 8, "disagree": 0}, "on_each_pair's_order": {"agree": 27, "disagree": 0, "too_close_to_tell": 1}}, "all methods": {"on_each_member's_sign": {"agree": 8, "disagree": 0}, "on_each_pair's_order": {"agree": 22, "disagree": 0, "too_close_to_tell": 6}}, "HSE06-D3(BJ) against r²SCAN+rVV10": {"on_each_member's_sign": {"agree": 8, "disagree": 0}, "on_each_pair's_order": {"agree": 28, "disagree": 0}, "mean_difference": 0.0525, "mean_absolute_difference_as_percent_of_the_mean_size": 12.5, "mean_absolute_difference_in_changes_between_members_as_percent_of_their_mean_size": 10.8}, "rev-vdW-DF2 against r²SCAN+rVV10": {"on_each_member's_sign": {"agree": 8, "disagree": 0}, "on_each_pair's_order": {"agree": 27, "disagree": 0, "too_close_to_tell": 1}, "mean_difference": 0.0425, "mean_absolute_difference_as_percent_of_the_mean_size": 11.3, "mean_absolute_difference_in_changes_between_members_as_percent_of_their_mean_size": 15.3}, "RPBE against r²SCAN+rVV10": {"on_each_member's_sign": {"agree": 8, "disagree": 0}, "on_each_pair's_order": {"agree": 22, "disagree": 0, "too_close_to_tell": 6}, "mean_difference": 0.0487, "mean_absolute_difference_as_percent_of_the_mean_size": 21.7, "mean_absolute_difference_in_changes_between_members_as_percent_of_their_mean_size": 41.3}}}, {"quantity": "the saddle's energy from the gas, in eV", "methods_and_checks": ["Plane-wave PAW DFT on slabs in the DFT code, with no zero-point terms. A learned potential proposed the structures, r²SCAN+rVV10 converged them, and any other method is a single point on those. This sort of step missed our check against measurements. Against 3 measured activation energies of hydrides' and HCl's sticking on Si(001) and Ge(001), with zero-point terms added and the lowest of our mechanisms for each, r²SCAN+rVV10 was off by 0.33 eV on average (98% of their mean size), and too low in each. On the same structures the error was 0.26 eV (77%) in HSE06-D3(BJ), 0.21 eV (62%) in rev-vdW-DF2, 0.19 eV (57%) in RPBE. An apparent activation energy of sticking is only a rough measure of the saddle's energy from the gas. RPBE has no dispersion term, so can put a state that dispersion binds, as it does a large adsorbed molecule, far too high. The methods' agreement is therefore also counted without it."], "members": [{"member": "AsH₃(g) → AsH₂* + H*", "r²SCAN+rVV10": -0.34, "HSE06-D3(BJ)": -0.45, "rev-vdW-DF2": -0.16, "RPBE": 0.25}, {"member": "BH₃(g) → BH₂* + H*", "note": "Its own record lists a doubt. In its lowest product a fragment is also bonded to a further atom of the surface, and other members may have missed such a form.", "r²SCAN+rVV10": -2.04, "HSE06-D3(BJ)": -1.98, "rev-vdW-DF2": -1.76, "RPBE": -1.44}, {"member": "GeH₄(g) → GeH₃* + H*", "r²SCAN+rVV10": -0.03, "HSE06-D3(BJ)": -0.1, "rev-vdW-DF2": 0.09, "RPBE": 0.46}, {"member": "PH₃(g) → PH₂* + H*", "r²SCAN+rVV10": -0.5, "HSE06-D3(BJ)": -0.53, "rev-vdW-DF2": -0.31, "RPBE": 0.1}, {"member": "SiH₂Cl₂(g) → SiHCl₂* + H*", "note": "Its own record lists a doubt.", "r²SCAN+rVV10": -0.21, "HSE06-D3(BJ)": -0.34, "rev-vdW-DF2": -0.09, "RPBE": 0.45}, {"member": "SiH₃CH₃(g) → SiH₂CH₃* + H*", "r²SCAN+rVV10": -0.22, "HSE06-D3(BJ)": -0.28, "rev-vdW-DF2": -0.05, "RPBE": 0.42}, {"member": "SiH₄(g) → SiH₃* + H*", "r²SCAN+rVV10": -0.09, "HSE06-D3(BJ)": -0.14, "rev-vdW-DF2": 0.07, "RPBE": 0.42}, {"member": "Si₂H₆(g) → Si₂H₅* + H*", "r²SCAN+rVV10": -0.46, "HSE06-D3(BJ)": -0.58, "rev-vdW-DF2": -0.29, "RPBE": 0.39}], "agreement": {"margin": 0.03, "all methods but RPBE": {"on_each_member's_sign": {"agree": 6, "disagree": 2}, "on_each_pair's_order": {"agree": 25, "disagree": 1, "too_close_to_tell": 2}}, "all methods": {"on_each_member's_sign": {"agree": 1, "disagree": 7}, "on_each_pair's_order": {"agree": 19, "disagree": 2, "too_close_to_tell": 7}}, "HSE06-D3(BJ) against r²SCAN+rVV10": {"on_each_member's_sign": {"agree": 7, "disagree": 0, "too_close_to_tell": 1}, "on_each_pair's_order": {"agree": 26, "disagree": 1, "too_close_to_tell": 1}, "mean_difference": -0.0638, "mean_absolute_difference_as_percent_of_the_mean_size": 16.2, "mean_absolute_difference_in_changes_between_members_as_percent_of_their_mean_size": 11.6}, "rev-vdW-DF2 against r²SCAN+rVV10": {"on_each_member's_sign": {"agree": 6, "disagree": 1, "too_close_to_tell": 1}, "on_each_pair's_order": {"agree": 25, "disagree": 0, "too_close_to_tell": 3}, "mean_difference": 0.174, "mean_absolute_difference_as_percent_of_the_mean_size": 35.7, "mean_absolute_difference_in_changes_between_members_as_percent_of_their_mean_size": 9.0}, "RPBE against r²SCAN+rVV10": {"on_each_member's_sign": {"agree": 1, "disagree": 6, "too_close_to_tell": 1}, "on_each_pair's_order": {"agree": 21, "disagree": 1, "too_close_to_tell": 6}, "mean_difference": 0.618, "mean_absolute_difference_as_percent_of_the_mean_size": 127.0, "mean_absolute_difference_in_changes_between_members_as_percent_of_their_mean_size": 20.1}}}, {"quantity": "the adsorption energy, in eV", "methods_and_checks": ["Plane-wave PAW DFT on slabs in the DFT code, with no zero-point terms. A learned potential proposed the structures, r²SCAN+rVV10 converged them, and any other method is a single point on those. This sort of step missed our check against measurements. Against 3 measured activation energies of hydrides' and HCl's sticking on Si(001) and Ge(001), with zero-point terms added and the lowest of our mechanisms for each, r²SCAN+rVV10 was off by 0.33 eV on average (98% of their mean size), and too low in each. On the same structures the error was 0.26 eV (77%) in HSE06-D3(BJ), 0.21 eV (62%) in rev-vdW-DF2, 0.19 eV (57%) in RPBE. An apparent activation energy of sticking is only a rough measure of the saddle's energy from the gas. RPBE has no dispersion term, so can put a state that dispersion binds, as it does a large adsorbed molecule, far too high. The methods' agreement is therefore also counted without it."], "members": [{"member": "AsH₃(g) → AsH₂* + H*", "r²SCAN+rVV10": -1.08, "HSE06-D3(BJ)": -1.27, "rev-vdW-DF2": -0.89, "RPBE": -0.43}, {"member": "BH₃(g) → BH₂* + H*", "note": "Its own record lists a doubt. In its lowest product a fragment is also bonded to a further atom of the surface, and other members may have missed such a form.", "r²SCAN+rVV10": -2.12, "HSE06-D3(BJ)": -2.07, "rev-vdW-DF2": -1.86, "RPBE": -1.55}, {"member": "GeH₄(g) → GeH₃* + H*", "r²SCAN+rVV10": -0.56, "HSE06-D3(BJ)": -0.68, "rev-vdW-DF2": -0.47, "RPBE": 0.1}, {"member": "PH₃(g) → PH₂* + H*", "r²SCAN+rVV10": -1.38, "HSE06-D3(BJ)": -1.5, "rev-vdW-DF2": -1.18, "RPBE": -0.73}, {"member": "SiH₂Cl₂(g) → SiHCl₂* + H*", "note": "Its own record lists a doubt.", "r²SCAN+rVV10": -0.47, "HSE06-D3(BJ)": -0.63, "rev-vdW-DF2": -0.44, "RPBE": 0.21}, {"member": "SiH₃CH₃(g) → SiH₂CH₃* + H*", "r²SCAN+rVV10": -0.52, "HSE06-D3(BJ)": -0.62, "rev-vdW-DF2": -0.43, "RPBE": 0.03}, {"member": "SiH₄(g) → SiH₃* + H*", "r²SCAN+rVV10": -0.51, "HSE06-D3(BJ)": -0.64, "rev-vdW-DF2": -0.43, "RPBE": 0.15}, {"member": "Si₂H₆(g) → Si₂H₅* + H*", "r²SCAN+rVV10": -0.6, "HSE06-D3(BJ)": -0.77, "rev-vdW-DF2": -0.51, "RPBE": 0.1}], "agreement": {"margin": 0.03, "all methods but RPBE": {"on_each_member's_sign": {"agree": 8, "disagree": 0}, "on_each_pair's_order": {"agree": 24, "disagree": 0, "too_close_to_tell": 4}}, "all methods": {"on_each_member's_sign": {"agree": 3, "disagree": 4, "too_close_to_tell": 1}, "on_each_pair's_order": {"agree": 21, "disagree": 2, "too_close_to_tell": 5}}, "HSE06-D3(BJ) against r²SCAN+rVV10": {"on_each_member's_sign": {"agree": 8, "disagree": 0}, "on_each_pair's_order": {"agree": 25, "disagree": 0, "too_close_to_tell": 3}, "mean_difference": -0.117, "mean_absolute_difference_as_percent_of_the_mean_size": 14.4, "mean_absolute_difference_in_changes_between_members_as_percent_of_their_mean_size": 12.3}, "rev-vdW-DF2 against r²SCAN+rVV10": {"on_each_member's_sign": {"agree": 8, "disagree": 0}, "on_each_pair's_order": {"agree": 24, "disagree": 0, "too_close_to_tell": 4}, "mean_difference": 0.129, "mean_absolute_difference_as_percent_of_the_mean_size": 14.2, "mean_absolute_difference_in_changes_between_members_as_percent_of_their_mean_size": 14.2}, "RPBE against r²SCAN+rVV10": {"on_each_member's_sign": {"agree": 3, "disagree": 4, "too_close_to_tell": 1}, "on_each_pair's_order": {"agree": 24, "disagree": 2, "too_close_to_tell": 2}, "mean_difference": 0.64, "mean_absolute_difference_as_percent_of_the_mean_size": 70.7, "mean_absolute_difference_in_changes_between_members_as_percent_of_their_mean_size": 9.3}}}, {"quantity": "the reaction energy, in eV", "methods_and_checks": ["Plane-wave PAW DFT on slabs in the DFT code, with no zero-point terms. A learned potential proposed the structures, r²SCAN+rVV10 converged them, and any other method is a single point on those. This sort of step missed our check against measurements. Against 3 measured activation energies of hydrides' and HCl's sticking on Si(001) and Ge(001), with zero-point terms added and the lowest of our mechanisms for each, r²SCAN+rVV10 was off by 0.33 eV on average (98% of their mean size), and too low in each. On the same structures the error was 0.26 eV (77%) in HSE06-D3(BJ), 0.21 eV (62%) in rev-vdW-DF2, 0.19 eV (57%) in RPBE. An apparent activation energy of sticking is only a rough measure of the saddle's energy from the gas. RPBE has no dispersion term, so can put a state that dispersion binds, as it does a large adsorbed molecule, far too high. The methods' agreement is therefore also counted without it."], "members": [{"member": "AsH₃(g) → AsH₂* + H*", "r²SCAN+rVV10": -2.44, "HSE06-D3(BJ)": -2.5, "rev-vdW-DF2": -2.14, "RPBE": -1.73}, {"member": "BH₃(g) → BH₂* + H*", "note": "Its own record lists a doubt. In its lowest product a fragment is also bonded to a further atom of the surface, and other members may have missed such a form.", "r²SCAN+rVV10": -2.48, "HSE06-D3(BJ)": -2.35, "rev-vdW-DF2": -2.18, "RPBE": -1.79}, {"member": "GeH₄(g) → GeH₃* + H*", "r²SCAN+rVV10": -2.32, "HSE06-D3(BJ)": -2.37, "rev-vdW-DF2": -2.03, "RPBE": -1.66}, {"member": "PH₃(g) → PH₂* + H*", "r²SCAN+rVV10": -2.3, "HSE06-D3(BJ)": -2.33, "rev-vdW-DF2": -2.01, "RPBE": -1.61}, {"member": "SiH₂Cl₂(g) → SiHCl₂* + H*", "note": "Its own record lists a doubt. In RPBE another of its products lies lower.", "r²SCAN+rVV10": -2.41, "HSE06-D3(BJ)": -2.56, "rev-vdW-DF2": -2.15, "RPBE": -1.45}, {"member": "SiH₃CH₃(g) → SiH₂CH₃* + H*", "r²SCAN+rVV10": -2.3, "HSE06-D3(BJ)": -2.37, "rev-vdW-DF2": -2.01, "RPBE": -1.48}, {"member": "SiH₄(g) → SiH₃* + H*", "r²SCAN+rVV10": -2.18, "HSE06-D3(BJ)": -2.23, "rev-vdW-DF2": -1.9, "RPBE": -1.56}, {"member": "Si₂H₆(g) → Si₂H₅* + H*", "r²SCAN+rVV10": -2.55, "HSE06-D3(BJ)": -2.69, "rev-vdW-DF2": -2.23, "RPBE": -1.5}], "agreement": {"margin": 0.03, "all methods but RPBE": {"on_each_member's_sign": {"agree": 8, "disagree": 0}, "on_each_pair's_order": {"agree": 19, "disagree": 2, "too_close_to_tell": 7}}, "all methods": {"on_each_member's_sign": {"agree": 8, "disagree": 0}, "on_each_pair's_order": {"agree": 8, "disagree": 13, "too_close_to_tell": 7}}, "HSE06-D3(BJ) against r²SCAN+rVV10": {"on_each_member's_sign": {"agree": 8, "disagree": 0}, "on_each_pair's_order": {"agree": 19, "disagree": 2, "too_close_to_tell": 7}, "mean_difference": -0.0525, "mean_absolute_difference_as_percent_of_the_mean_size": 3.6, "mean_absolute_difference_in_changes_between_members_as_percent_of_their_mean_size": 64.5}, "rev-vdW-DF2 against r²SCAN+rVV10": {"on_each_member's_sign": {"agree": 8, "disagree": 0}, "on_each_pair's_order": {"agree": 23, "disagree": 0, "too_close_to_tell": 5}, "mean_difference": 0.291, "mean_absolute_difference_as_percent_of_the_mean_size": 12.3, "mean_absolute_difference_in_changes_between_members_as_percent_of_their_mean_size": 13.7}, "RPBE against r²SCAN+rVV10": {"on_each_member's_sign": {"agree": 8, "disagree": 0}, "on_each_pair's_order": {"agree": 13, "disagree": 9, "too_close_to_tell": 6}, "mean_difference": 0.775, "mean_absolute_difference_as_percent_of_the_mean_size": 32.7, "mean_absolute_difference_in_changes_between_members_as_percent_of_their_mean_size": 123.0}}}]}